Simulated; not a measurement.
{"formula": "SrYAgTe2S", "space_group": "Cmcm", "property": "band gap under pressure", "method": {"name": "r²SCAN+rVV10, from cells of slightly less and more volume with the shape and atoms relaxed, at 0 K", "program": "dft", "known_error": "In our tests of r²SCAN on nine mostly stiff crystals without moments, the gap's dE/d ln V was on average 1.0 eV from the measured one and its dE/dP 7 meV per GPa, though a soft crystal's error per GPa can be many times that."}, "notes": ["The slopes leave out spin–orbit coupling, which can change them.", "The remaining notes are on the crystal's structure and ground state.", "r²SCAN+rVV10 puts Cu's and Ag's filled d levels too high, so such a compound's gap is typically 0.6 to 1.1 eV too narrow, and can close.", "With spin–orbit coupling a gap in r²SCAN+rVV10 is usually too narrow, so it needn't be nearer the real one than the gap without."], "values": {"gap_slope_with_pressure_meV_per_GPa": -57.7, "gap_slope_with_log_volume_eV": 2.85, "least_direct_gap_slope_with_log_volume_eV": 2.1, "hydrostatic_bulk_modulus_GPa": 49.3}, "structure": {"cell": {"a": 4.334, "b": 14.421, "c": 10.567}, "sites": [["Ag", "4c", 0, 0.4815, 0.25], ["Sr", "4c", 0, 0.7283, 0.25], ["Y", "4a", 0, 0, 0], ["Te", "8f", 0, 0.353, 0.0559], ["S", "4c", 0, 0.0768, 0.25]], "relaxed_in": "r²SCAN+rVV10", "starting_structure": "a calculated one from the Open Quantum Materials Database"}, "ground_state": {"method": "r²SCAN+rVV10", "program": "dft", "energy_above_hull_meV_per_atom": 55, "band_gap_eV": 1.19, "band_gap_with_spin_orbit_eV": 1.03, "magnetic_order": "none"}, "notes_on_the_results": {"notes": ["With 2% less and more volume (steps of 0.02 in ln V), and the shape and atoms relaxed, the pressure changes by +1.03 and −0.94 GPa, which is a bulk modulus of 49.3 GPa. Each 1% of volume changes a by 0.33%, b by 0.38% and c by 0.29%.", "The r²SCAN+rVV10 gap changes by −57 meV when squeezed and by +57 meV when stretched, so dE/d ln V is 2.85 eV and dE/dP is −57.7 meV per GPa.", "The least direct gap changes by −43 meV when squeezed and by +41 meV when stretched, so its dE/d ln V is 2.10 eV and its dE/dP is −42.6 meV per GPa."]}, "run_times": {"this_property": ["r²SCAN+rVV10 relaxation in a fixed cell, 6 runs (12 atoms, 120 k-points): from 11 s (1 step) to 19 s (4 steps) on 16 vCPUs (AMD EPYC), summing to 88 s.", "r²SCAN+rVV10 single point with band energies, 3 runs (12 atoms, 48 k-points, bands at 54 k-points): 8 to 10 s each on 16 vCPUs (AMD EPYC), summing to 27 s.", "Together these used 31 vCPU-minutes."]}}